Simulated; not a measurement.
{"formula": "BaLaScO4", "space_group": "I4mm", "property": "lattice thermal conductivity", "of": {"temperature_K": 300}, "method": {"name": "harmonic phonons by finite displacements in r²SCAN", "program": "Our DFT code for the forces and phonopy 4.13 for the interpolation, with our own scripts for the force constants and sums", "known_error": "In our tests of r²SCAN, 11 of 136 crystals with a measured structure had an imaginary mode, and in 7 crystals whose lowest mode was at 20i to 73i cm⁻¹, VASP's lay within 9 cm⁻¹ of it."}, "notes": ["Wavevectors q are in the reciprocal axes of the conventional cell.", "The remaining notes are on the crystal's structure and ground state.", "The gap in r²SCAN is typically 20 to 30% too narrow, by our tests."], "caution": "Some of these results are doubtful; see the notes after them.", "values": {"conductivity_W_per_m_K": null}, "structure": {"cell": {"a": 4.08, "c": 12.904}, "sites": [["Ba", "2a", 0, 0, 0], ["La", "2a", 0, 0, 0.2857], ["Sc", "2a", 0, 0, 0.6454], ["O", "2a", 0, 0, 0.4697], ["O", "2a", 0, 0, 0.8097], ["O", "4b", 0, 0.5, 0.1585]], "relaxed_in": "r²SCAN", "starting_structure": "a calculated one from the Alexandria database"}, "ground_state": {"method": "r²SCAN", "program": "our DFT code", "energy_above_hull_meV_per_atom": 47, "magnetic_order": "none"}, "notes_on_the_results": {"notes": ["No conductivity was calculated, since the Boltzmann equation needs every phonon to be real.", "There are imaginary modes at 10 of the 10 wavevectors that were calculated. The lowest calculated mode is 141i cm⁻¹ at q = (1/2, 1/2, 0). It has 74% of its kinetic energy on O and 26% on La, and moves the atoms mostly perpendicular to c. O moves furthest. So the crystal would distort at 0 K, unless zero-point motion prevents it. Heat can make such a structure stable, which harmonic phonons can't show."]}, "run_times": {"this_property": ["Our DFT code, r²SCAN single point, 13 runs (7 atoms, 256 k-points): 11 to 25 s each on 4 vCPUs (AMD EPYC), summing to 4.7 min.", "Our DFT code, r²SCAN single point, 71 runs: from 7 s (14 atoms, 128 k-points) to 49 s (28 atoms, 64 k-points) on 16 vCPUs (AMD EPYC), summing to 24 min.", "Our DFT code, r²SCAN DFPT permittivity and Born charges with their ground state (7 atoms, 100 k-points, further k-points of its own for the field's response): 24 s on 4 vCPUs (AMD EPYC).", "phonopy, phonon spectrum and thermal properties from given force constants (7 atoms): 2 s on 4 vCPUs (Intel Xeon).", "phonopy, phonon density of states from given force constants (7 atoms): 2 s on 4 vCPUs (Intel Xeon).", "Together these used 6.8 vCPU-hours."]}}